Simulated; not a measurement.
{"material": "amorphous Ti₀.₆Ca₀.₄O₁.₆ on monolayer MoS₂", "family": "amorphous insulators on monolayer channels", "design": {"channel": "MoS2", "host": "Ti", "guest": "Ca", "share": 0.4, "nitrogen": 0}, "what": "one periodic stack of amorphous Ti₀.₆Ca₀.₄O₁.₆ and monolayer MoS₂, with two interfaces", "formula": "Ca18Mo12Ti27H8O76S24", "method": "A stack is periodic, with one perfect trigonal prismatic sheet of 12 formula units between the two faces of a film of the insulator. The film was melted and quenched alone by the learned potential PET-MAD, with every mass set to 25 u, and four hydrogens on each face, which extra anions balance (two H₂O in an oxide). Restraints kept it within 21 Å, the anions apart, and each hydrogen on an anion near its face. That potential, with D3's dispersion, laid the sheet on the film and set the stack's height. Then r²SCAN+rVV10 relaxed its atoms for up to about eight steps at Γ, and r²SCAN at one other k-point lined up the sheet and the film's middle by the potentials at their atoms. The insulator's edges are medians over 6 cells of the glass alone, which PET-MAD quenched and r²SCAN relaxed. They are from PBE0 with 1/ε∞ of exact exchange, in one snapshot of PET-MAD's zero-point and 300 K vibrations. The sheet is cut from the 2H crystal, as r²SCAN+rVV10 relaxes that. Its edges are the free sheet's in HSE06, each moved as spin–orbit coupling moves r²SCAN's. The code is our DFT code, but for the crystal, the spin–orbit shifts and the glass's ε∞, which are VASP's.", "check_against_measurements": {"summary": "This method failed its check, against 20 barriers for holes by photoemission on MoS₂ and WS₂ of one or more layers. A change of insulator was 1.31 eV off (root mean square), where 0.5 was allowed and predicting no change gives 1.28. The values were 1.0 eV off, and the worst, one each of TiO₂ and ZnO, 2.5 eV. Three changes of channel on silica were 0.95 eV off, against 0.57. Six conduction edges by internal photoemission were from 0.4 eV too low to 1.4 eV too high. These figures are from before hydrogen was tethered to the anions in the melt. The channel's gap, which the barrier for electrons subtracts, is unchecked, as are the density, the permittivity and the bonds.", "properties": {}}, "caveats": ["The barriers rest on the dipoles of the film's faces, which the potential and the assumed amount of hydrogen set, and the standard errors leave that out. The potential feels no long-range field, and nothing keeps a film unpolarised. So a stack's barriers are for the film's middle, between faces whose own can differ by 2 eV. An insulator that is grown on a sheet may meet it quite differently, and its screening of the sheet's gap isn't included.", "A stack has a gap if r²SCAN gives it over 0.3 eV at its one k-point. The others are averaged in, and the mean is unsound if they are the majority.", "By our own rule, a cell is partly crystallised if its cations' strongest Bragg peak is over half a perfect crystal's. Glassy ones have 0.15 to 0.4 of it, and some lie between.", "The hybrid's gaps of these glasses can miss those of real films by about 2 eV either way. Silica's is 9.9 eV against a measured 8.9 (Afanas'ev and Stesmans, 2000).", "The quick quench leaves defects in some films, such as molecules of water, or silicon with under four anions."], "against_photoemission": "This very pair wasn't compared. In the check's TiO₂ on monolayer MoS₂, the barrier for holes is within 0.1 eV of one group's measured value. In the check's TiO₂ on multilayer MoS₂, the barrier for holes is 2.49 eV above one group's measured value. Those two groups' measurements conflict by about 2.5 eV, once the calculated change with thickness is allowed for. This design may miss by another amount.", "this_stack": {"electron_barrier_ev": 2.315, "hole_barrier_ev": 1.085, "r2scan_gap_at_one_k_point_ev": 2.06}, "mean_of_all_stacks": {"electron_barrier_ev": 2.148, "hole_barrier_ev": 1.252, "percent_with_a_gap": 100.0}, "partly_crystallised": false, "strongest_bragg_peak_of_the_cations": 0.2, "closest_pair_across_without_hydrogen": {"atoms": "S–O", "angstrom": 2.95}, "hydrogens_on_no_anion": 0, "oxygens_with_two_or_more_hydrogens": 1, "quench_ps": 14.7, "structure_from_learned_potential": {"lattice_angstrom": [[11.0, 0.0, 0.0], [-5.5, 9.526, 0.0], [0.0, 0.0, 25.251]], "sites_fractional": [["Mo", 0.1724, 0.6573, 0.057], ["S", 0.8385, 0.3229, 0.995], ["S", 0.8375, 0.3242, 0.1176], ["Mo", 0.3384, 0.9901, 0.0581], ["S", 0.0066, 0.658, 0.9949], ["S", 0.0054, 0.657, 0.1181], ["Mo", 0.1725, 0.1568, 0.0576], ["S", 0.839, 0.8232, 0.996], ["S", 0.841, 0.8248, 0.1193], ["Mo", 0.3393, 0.4895, 0.0582], ["S", 0.0065, 0.1564, 0.9958], ["S", 0.0054, 0.157, 0.1187], ["Mo", 0.5072, 0.8245, 0.058], ["S", 0.1735, 0.4902, 0.996], ["S", 0.1712, 0.4902, 0.1189], ["Mo", 0.5059, 0.323, 0.0579], ["S", 0.1735, 0.9913, 0.9959], ["S", 0.1713, 0.99, 0.119], ["Mo", 0.6751, 0.6573, 0.0584], ["S", 0.3392, 0.3237, 0.9963], ["S", 0.3389, 0.3229, 0.1196], ["Mo", 0.8393, 0.9899, 0.0573], ["S", 0.5089, 0.6565, 0.9984], ["S", 0.5068, 0.6572, 0.1197], ["Mo", 0.6726, 0.1562, 0.057], ["S", 0.3405, 0.825, 0.9963], ["S", 0.3387, 0.8241, 0.1186], ["Mo", 0.839, 0.49, 0.0564], ["S", 0.5041, 0.1542, 0.9969], ["S", 0.5066, 0.1567, 0.1193], ["Mo", 0.0057, 0.8239, 0.057], ["S", 0.672, 0.4906, 0.9963], ["S", 0.6742, 0.4899, 0.1193], ["Mo", 0.0046, 0.3228, 0.0569], ["S", 0.6727, 0.9893, 0.9956], ["S", 0.6738, 0.9917, 0.1191], ["O", 0.8215, 0.9117, 0.4852], ["O", 0.7567, 0.2555, 0.8197], ["O", 0.1346, 0.0279, 0.3378], ["Ti", 0.4895, 0.5687, 0.4937], ["O", 0.0708, 0.4653, 0.4586], ["Ca", 0.6254, 0.8223, 0.7649], ["O", 0.062, 0.1284, 0.7697], ["Ca", 0.0508, 0.7668, 0.3242], ["O", 0.3414, 0.6094, 0.3211], ["O", 0.3768, 0.6665, 0.8978], ["O", 0.3242, 0.9988, 0.5624], ["Ca", 0.1432, 0.4754, 0.269], ["O", 0.4035, 0.3614, 0.4906], ["O", 0.0832, 0.9512, 0.8586], ["O", 0.0787, 0.1187, 0.5276], ["Ti", 0.6144, 0.089, 0.7653], ["Ti", 0.0715, 0.1023, 0.8411], ["Ca", 0.6304, 0.5915, 0.6317], ["Ti", 0.6823, 0.6706, 0.3835], ["Ca", 0.3242, 0.4751, 0.8355], ["O", 0.9679, 0.28, 0.5312], ["O", 0.649, 0.0153, 0.4905], ["Ti", 0.4057, 0.7993, 0.8447], ["Ti", 0.4346, 0.2288, 0.4612], ["O", 0.2885, 0.8794, 0.3058], ["Ti", 0.5969, 0.9056, 0.4181], ["Ti", 0.5058, 0.022, 0.5378], ["O", 0.5602, 0.5231, 0.3384], ["O", 0.9086, 0.0956, 0.3093], ["O", 0.5596, 0.3785, 0.6759], ["O", 0.1219, 0.1809, 0.6253], ["Ca", 0.6847, 0.0672, 0.6532], ["O", 0.001, 0.9512, 0.6871], ["O", 0.5787, 0.2183, 0.4971], ["O", 0.8202, 0.7823, 0.7784], ["O", 0.684, 0.8388, 0.376], ["O", 0.1394, 0.3425, 0.7067], ["O", 0.7341, 0.232, 0.2927], ["O", 0.5976, 0.6837, 0.5527], ["O", 0.2499, 0.6036, 0.6803], ["O", 0.655, 0.5932, 0.4492], ["O", 0.105, 0.4533, 0.8328], ["O", 0.1022, 0.4974, 0.5961], ["O", 0.4783, 0.2303, 0.393], ["Ca", 0.1745, 0.3297, 0.4737], ["O", 0.5725, 0.6274, 0.8348], ["Ca", 0.3577, 0.2541, 0.6081], ["O", 0.5386, 0.6775, 0.6953], ["O", 0.8, 0.4176, 0.6232], ["O", 0.8468, 0.6926, 0.3687], ["O", 0.3777, 0.4673, 0.634], ["Ca", 0.7996, 0.2432, 0.4597], ["O", 0.2795, 0.8553, 0.8451], ["O", 0.2612, 0.0675, 0.4622], ["O", 0.799, 0.9924, 0.5851], ["O", 0.436, 0.8463, 0.3817], ["O", 0.3726, 0.9114, 0.475], ["O", 0.6991, 0.0916, 0.3886], ["O", 0.7927, 0.5423, 0.8555], ["Ti", 0.7093, 0.6117, 0.8107], ["Ca", 0.344, 0.6505, 0.5934], ["O", 0.5791, 0.413, 0.5703], ["Ti", 0.3736, 0.4769, 0.3488], ["Ca", 0.8883, 0.6261, 0.4535], ["O", 0.3931, 0.4154, 0.7539], ["Ti", 0.937, 0.7879, 0.7226], ["Ti", 0.6743, 0.8753, 0.5312], ["O", 0.8216, 0.6292, 0.686], ["O", 0.6776, 0.2399, 0.7127], ["Ti", 0.6661, 0.3428, 0.8305], ["O", 0.4932, 0.1957, 0.7932], ["Ti", 0.9696, 0.1609, 0.5835], ["Ca", 0.9542, 0.2743, 0.7774], ["Ti", 0.1212, 0.1433, 0.6983], ["Ti", 0.4646, 0.304, 0.7358], ["O", 0.1481, 0.6933, 0.522], ["Ti", 0.0124, 0.4937, 0.3774], ["Ti", 0.3965, 0.8029, 0.3013], ["O", 0.0596, 0.3507, 0.361], ["O", 0.3752, 0.692, 0.7872], ["Ti", 0.0579, 0.4232, 0.6654], ["Ti", 0.732, 0.0821, 0.317], ["O", 0.7556, 0.0614, 0.7442], ["Ca", 0.3273, 0.99, 0.3848], ["O", 0.0454, 0.1295, 0.419], ["Ti", 0.6872, 0.3435, 0.5629], ["O", 0.5709, 0.9541, 0.8278], ["Ti", 0.0673, 0.1827, 0.3483], ["O", 0.4893, 0.958, 0.7215], ["O", 0.9291, 0.1385, 0.8633], ["O", 0.8344, 0.4215, 0.4017], ["O", 0.9215, 0.2403, 0.6393], ["Ti", 0.7685, 0.4239, 0.6914], ["Ca", 0.6678, 0.3672, 0.3413], ["O", 0.0672, 0.7659, 0.755], ["O", 0.5768, 0.9322, 0.2856], ["Ca", 0.0443, 0.7335, 0.844], ["Ti", 0.3637, 0.5247, 0.6984], ["Ti", 0.011, 0.0005, 0.4745], ["Ti", 0.0329, 0.4901, 0.5285], ["O", 0.105, 0.6826, 0.3994], ["O", 0.6586, 0.4499, 0.7697], ["O", 0.321, 0.5411, 0.517], ["O", 0.5498, 0.2861, 0.8912], ["O", 0.2978, 0.1673, 0.6996], ["O", 0.3064, 0.698, 0.2361], ["O", 0.6069, 0.1577, 0.5896], ["Ti", 0.216, 0.8887, 0.5087], ["Ca", 0.3343, 0.0884, 0.8646], ["O", 0.8501, 0.4526, 0.5182], ["Ca", 0.2882, 0.6744, 0.4476], ["O", 0.2419, 0.2381, 0.8591], ["O", 0.9502, 0.4518, 0.7131], ["O", 0.005, 0.5428, 0.3093], ["O", 0.0326, 0.8454, 0.4855], ["O", 0.362, 0.5031, 0.4174], ["O", 0.5322, 0.7564, 0.4684], ["O", 0.5157, 0.8826, 0.5737], ["O", 0.9415, 0.3152, 0.2268], ["Ca", 0.2708, 0.7779, 0.7329], ["O", 0.2441, 0.311, 0.316], ["H", 0.9197, 0.2324, 0.2068], ["H", 0.8579, 0.289, 0.2507], ["H", 0.2962, 0.7514, 0.208], ["H", 0.1967, 0.0682, 0.3079], ["H", 0.5811, 0.3492, 0.9211], ["H", 0.8288, 0.0807, 0.8663], ["H", 0.4578, 0.6794, 0.9174], ["H", 0.0584, 0.4129, 0.8659]]}, "structure_after_r2scan": {"lattice_angstrom": [[11.0, 0.0, 0.0], [-5.5, 9.526, 0.0], [0.0, 0.0, 25.251]], "sites_fractional": [["Mo", 0.2266, 0.6718, 0.0559], ["S", 0.8925, 0.3373, 0.9936], ["S", 0.8926, 0.3402, 0.117], ["Mo", 0.3932, 0.0051, 0.0572], ["S", 0.0604, 0.6722, 0.9934], ["S", 0.0592, 0.6716, 0.1173], ["Mo", 0.2261, 0.172, 0.0566], ["S", 0.8922, 0.8379, 0.9942], ["S", 0.8944, 0.8387, 0.118], ["Mo", 0.3929, 0.5055, 0.0569], ["S", 0.0599, 0.1715, 0.9944], ["S", 0.0592, 0.1719, 0.1183], ["Mo", 0.5601, 0.8385, 0.0567], ["S", 0.2262, 0.5043, 0.9946], ["S", 0.2249, 0.5048, 0.1184], ["Mo", 0.5596, 0.3379, 0.0569], ["S", 0.2284, 0.0069, 0.9942], ["S", 0.2251, 0.0045, 0.1183], ["Mo", 0.7267, 0.6717, 0.0568], ["S", 0.3928, 0.3392, 0.9953], ["S", 0.3928, 0.3383, 0.1187], ["Mo", 0.8933, 0.005, 0.0563], ["S", 0.5607, 0.6716, 0.9954], ["S", 0.5601, 0.672, 0.1189], ["Mo", 0.7269, 0.1715, 0.0564], ["S", 0.3942, 0.8401, 0.995], ["S", 0.3929, 0.8379, 0.1183], ["Mo", 0.8928, 0.5049, 0.0552], ["S", 0.5597, 0.17, 0.9957], ["S", 0.5607, 0.1716, 0.119], ["Mo", 0.06, 0.8387, 0.0556], ["S", 0.7246, 0.5047, 0.9944], ["S", 0.7276, 0.5048, 0.1182], ["Mo", 0.0591, 0.3382, 0.0561], ["S", 0.7264, 0.0046, 0.9944], ["S", 0.7273, 0.0054, 0.1184], ["O", 0.7954, 0.9037, 0.4829], ["O", 0.7432, 0.2529, 0.8201], ["O", 0.1159, 0.026, 0.3377], ["Ti", 0.4701, 0.5635, 0.494], ["O", 0.0518, 0.4579, 0.458], ["Ca", 0.6032, 0.8165, 0.7654], ["O", 0.05, 0.1259, 0.7701], ["Ca", 0.0338, 0.763, 0.3248], ["O", 0.326, 0.6079, 0.3211], ["O", 0.4014, 0.6759, 0.9009], ["O", 0.3051, 0.9945, 0.5623], ["Ca", 0.1283, 0.4777, 0.2691], ["O", 0.3858, 0.3605, 0.4938], ["O", 0.0692, 0.9496, 0.8585], ["O", 0.0566, 0.1069, 0.5255], ["Ti", 0.5968, 0.0846, 0.7657], ["Ti", 0.0568, 0.1002, 0.8416], ["Ca", 0.6159, 0.5879, 0.6322], ["Ti", 0.6645, 0.6634, 0.3847], ["Ca", 0.3073, 0.4701, 0.8359], ["O", 0.9546, 0.2754, 0.5322], ["O", 0.6282, 0.0101, 0.4905], ["Ti", 0.393, 0.8007, 0.8506], ["Ti", 0.4278, 0.2368, 0.4604], ["O", 0.2727, 0.8788, 0.3069], ["Ti", 0.5838, 0.9012, 0.4179], ["Ti", 0.4856, 0.0181, 0.5376], ["O", 0.5426, 0.5196, 0.3384], ["O", 0.8949, 0.1005, 0.3047], ["O", 0.5483, 0.3785, 0.6769], ["O", 0.1083, 0.1732, 0.6243], ["Ca", 0.6706, 0.0655, 0.6534], ["O", 0.991, 0.9449, 0.6878], ["O", 0.5633, 0.2143, 0.4973], ["O", 0.8045, 0.7779, 0.778], ["O", 0.6673, 0.8311, 0.3754], ["O", 0.1255, 0.3351, 0.7059], ["O", 0.7193, 0.2328, 0.2931], ["O", 0.5746, 0.6781, 0.5539], ["O", 0.2345, 0.5932, 0.6807], ["O", 0.6368, 0.5859, 0.4505], ["O", 0.0884, 0.4445, 0.8357], ["O", 0.0877, 0.4959, 0.5963], ["O", 0.4705, 0.2367, 0.3919], ["Ca", 0.1583, 0.324, 0.4744], ["O", 0.5578, 0.62, 0.8359], ["Ca", 0.3454, 0.2461, 0.6072], ["O", 0.5192, 0.6683, 0.6965], ["O", 0.7867, 0.4096, 0.6235], ["O", 0.8272, 0.6808, 0.3688], ["O", 0.363, 0.4592, 0.6326], ["Ca", 0.7868, 0.2399, 0.4595], ["O", 0.2633, 0.8502, 0.8611], ["O", 0.2616, 0.0752, 0.4617], ["O", 0.7806, 0.9862, 0.5844], ["O", 0.4217, 0.8449, 0.3819], ["O", 0.3517, 0.903, 0.4756], ["O", 0.6896, 0.0877, 0.3886], ["O", 0.7804, 0.5397, 0.8561], ["Ti", 0.6971, 0.608, 0.8108], ["Ca", 0.3317, 0.6438, 0.594], ["O", 0.568, 0.4105, 0.571], ["Ti", 0.3563, 0.4727, 0.3483], ["Ca", 0.8762, 0.6213, 0.454], ["O", 0.3779, 0.4089, 0.7549], ["Ti", 0.9255, 0.7831, 0.7241], ["Ti", 0.6509, 0.8699, 0.5318], ["O", 0.8103, 0.6245, 0.6871], ["O", 0.6579, 0.2343, 0.713], ["Ti", 0.6523, 0.3391, 0.8316], ["O", 0.4789, 0.1906, 0.7944], ["Ti", 0.9548, 0.1528, 0.5825], ["Ca", 0.9387, 0.2688, 0.7771], ["Ti", 0.1085, 0.139, 0.6979], ["Ti", 0.4519, 0.2997, 0.7363], ["O", 0.1176, 0.6893, 0.5195], ["Ti", 0.9944, 0.4883, 0.3764], ["Ti", 0.3813, 0.8027, 0.3026], ["O", 0.047, 0.3517, 0.3585], ["O", 0.3545, 0.6927, 0.7926], ["Ti", 0.0414, 0.4156, 0.6645], ["Ti", 0.7159, 0.0822, 0.3165], ["O", 0.7383, 0.0564, 0.7451], ["Ca", 0.3183, 0.9946, 0.385], ["O", 0.022, 0.129, 0.4173], ["Ti", 0.673, 0.3379, 0.563], ["O", 0.5522, 0.9544, 0.829], ["Ti", 0.0511, 0.1814, 0.3464], ["O", 0.4719, 0.9497, 0.7227], ["O", 0.9133, 0.1349, 0.8637], ["O", 0.8177, 0.4166, 0.4019], ["O", 0.908, 0.2322, 0.6397], ["Ti", 0.7548, 0.4193, 0.6913], ["Ca", 0.66, 0.375, 0.3395], ["O", 0.0555, 0.7622, 0.7583], ["O", 0.5601, 0.9323, 0.285], ["Ca", 0.0319, 0.7315, 0.8471], ["Ti", 0.346, 0.5113, 0.6973], ["Ti", 0.9817, 0.9939, 0.471], ["Ti", 0.019, 0.4881, 0.528], ["O", 0.0888, 0.6761, 0.398], ["O", 0.6446, 0.4451, 0.771], ["O", 0.3003, 0.5399, 0.5161], ["O", 0.5338, 0.2819, 0.8927], ["O", 0.2859, 0.1653, 0.6993], ["O", 0.2856, 0.6983, 0.2363], ["O", 0.5871, 0.1521, 0.5901], ["Ti", 0.1976, 0.8884, 0.5071], ["Ca", 0.3193, 0.0863, 0.8658], ["O", 0.8342, 0.4449, 0.5177], ["Ca", 0.2702, 0.6699, 0.4462], ["O", 0.2269, 0.2356, 0.8609], ["O", 0.9347, 0.4431, 0.7135], ["O", 0.9826, 0.538, 0.3082], ["O", 0.0212, 0.8502, 0.4764], ["O", 0.3438, 0.4947, 0.4172], ["O", 0.5141, 0.7508, 0.4677], ["O", 0.4964, 0.8778, 0.5736], ["O", 0.9356, 0.2894, 0.2283], ["Ca", 0.2542, 0.7664, 0.7319], ["O", 0.2283, 0.3077, 0.3146], ["H", 0.9298, 0.2008, 0.238], ["H", 0.8546, 0.2833, 0.2487], ["H", 0.2668, 0.7557, 0.2126], ["H", 0.1818, 0.0652, 0.3086], ["H", 0.56, 0.3525, 0.9197], ["H", 0.8131, 0.0839, 0.869], ["H", 0.4889, 0.6752, 0.8954], ["H", 0.0352, 0.396, 0.8669]]}, "definitions": "The barrier for holes is the channel's valence edge less the insulator's, and that for electrons is the insulator's conduction edge less the channel's. By our own rule, the glass's valence edge passes over one filled level for every 20 anions, which in oxides usually puts it 0.2 to 0.7 eV under the highest, and with nitrogen can put it further. Its conduction edge passes over up to as many empty levels that are spread over fewer than ten atoms.", "run_times": ["r²SCAN and HSE06 on the channel in our DFT code, 2 runs (3 to 12 atoms): 8 to 30 s each on 16 vCPUs (AMD EPYC, Intel Xeon).", "melt, quench and vibrations of the glass with PET-MAD, 6 runs (104 atoms): 1,650 to 1,858 s each on 4 vCPUs (AMD EPYC).", "r²SCAN relaxation of the glass in our DFT code, 6 runs (104 atoms): 216 to 1,390 s each on 16 vCPUs (AMD EPYC, Intel Xeon).", "levels of the glass in our DFT code, once with HSE06 and twice with dielectric-dependent PBE0, 6 runs (104 atoms): 281 to 527 s each on 16 vCPUs (AMD EPYC, Intel Xeon).", "melt and quench of the film with PET-MAD, 16 runs (129 atoms): 1,978 to 2,831 s each on 4 vCPUs (AMD EPYC).", "relaxation of the sheet on the film with PET-MAD and D3, 16 runs (165 atoms): 422 to 698 s each on 4 vCPUs (AMD EPYC).", "r²SCAN+rVV10 relaxation of the stack in our DFT code, 15 runs (165 atoms): 76 to 164 s each on 16 vCPUs (AMD EPYC, Intel Xeon).", "r²SCAN+rVV10 relaxation of the stack in our DFT code, with no result as it stopped with an error, 2 runs: 243 to 334 s each on 16 vCPUs (AMD EPYC)."]}